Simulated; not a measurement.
{"formula": "AcFeO3", "space_group": "Imma", "property": "refractive index and optical absorption", "method": {"name": "r²SCAN+U by independent particles, moved to HSE06's gap, without excitons, local fields, phonons or spin–orbit coupling", "program": "dft", "known_error": "We have no test on magnets, and in our tests on 54 other crystals with direct gaps over 1.2 eV, it missed the refractive index measured below the gap by 3% on average."}, "notes": ["In a magnet one shift for all transitions is crude, and those within an ion's own shell, which colour many such crystals, are missing.", "The onsets share the error of HSE06's gap. In our tests on 44 magnetic insulators of 3d metals, HSE06 missed the measured gap, mostly an edge of absorption, by 0.7 eV on average, and was usually too wide.", "Coordinates of k are in the reciprocal axes of the conventional cell.", "The remaining notes are on the crystal's structure and ground state.", "In our tests on oxides, the gap in r²SCAN with a U missed measured ones by 0.5 eV on average, and was about as often too wide as too narrow.", "r²SCAN+U can choose the wrong magnetic order, or give one to a crystal that really has none."], "values": {"refractive_index_at_long_wavelengths": 2.22, "electronic_permittivity": 4.91, "refractive_index_at_589_nm": 2.29, "refractive_index_at_589_nm_by_polarisation": {"along a": 2.29, "along b": 2.29, "along c": 2.31}, "birefringence_at_long_wavelengths": 0.02, "birefringence_at_589_nm": 0.022, "abbe_number": 21, "onset_of_direct_absorption_at_1_per_μm_eV": 3.78, "onset_above_band_gap_eV": 0.09, "onset_of_direct_absorption_at_10_per_μm_eV": 3.92, "direct_absorption_at_589_nm_per_μm": 0, "efficiency_of_an_ideal_solar_cell_0.5_μm_thick_by_direct_absorption_percent": 0.3}, "structure": {"cell": {"a": 5.627, "b": 7.953, "c": 5.674}, "sites": [["Fe", "4a", 0, 0, 0], ["Ac", "4e", 0, 0.25, 0.4974], ["O", "4e", 0, 0.25, 0.9463], ["O", "8g", 0.25, 0.0284, 0.25]], "relaxed_in": "r²SCAN+U (U = 2.5 eV on Fe)", "starting_structure": "a calculated one from the Open Quantum Materials Database"}, "ground_state": {"method": "r²SCAN+U", "program": "dft", "energy_above_hull_meV_per_atom": 0, "magnetic_order": "antiferromagnetic"}, "notes_on_the_results": {"notes": ["Every transition is moved up by 0.96 eV, which makes the least direct gap 3.75 eV, as in HSE06. The band gap in HSE06 is 3.69 eV, and without phonons nothing is absorbed between the two.", "The transition across r²SCAN+U's least direct gap, at the zone-boundary point k = (0, 0.5, 0.5), is weak: its Kane energy 2|p|²/m is 0.27 eV, as a mean over polarisations (0.32 along a, 0.32 along b and 0.16 along c). Several states lie at each end, and the Kane energy is summed over those at one end. The first transition at that point whose mean Kane energy is 1 eV or more lies 1.16 eV higher.", "The polarisations' onsets lie close together: their spread, from where one reaches 1 per μm to where all do, is 0.02 eV.", "Up to 11 eV, the mean ε₂, smoothed by 0.1 eV, has peaks of 1.7 at 4.1 eV, 7.9 at 5.1 eV and 6.2 at 10.0 eV.", "The remaining notes are on the crystal's structure and ground state.", "The crystal's relaxation began in space group Pnma with 20 atoms in the primitive cell, and ended within 0.03 Å of the higher symmetry of space group Imma."]}, "run_times": {"this_property": ["HSE06 single point with band energies (10 atoms, 4×4×4 k-mesh, bands at 3 k-points, spin-polarised): 41 s on 16 vCPUs (Intel Xeon).", "r²SCAN+U single point with independent-particle optics, 2 runs (10 atoms, 300 k-points, spin-polarised): 43 s (1 k-point for the optics, 50 empty bands) and 5.7 min (63 empty bands, k·p interpolation between the k-points) on 16 vCPUs (Intel Xeon).", "Together these used 1.9 vCPU-hours."]}}